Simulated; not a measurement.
{"material": "amorphous Nb₀.₆Si₀.₄O₁.₄N₀.₆ on GaN", "family": "amorphous insulators on GaN and silicon carbide", "design": {"channel": "GaN", "host": "Nb", "guest": "Si", "share": 0.4, "nitrogen": 0.3}, "what": "one periodic stack of amorphous Nb₀.₆Si₀.₄O₁.₄N₀.₆ and GaN(0001), with two interfaces", "formula": "Ga120Nb23H18N145O59Si15", "method": "Quenched from the melt with the learned potential PET-MAD, and partly relaxed in r²SCAN with the channel's inner planes held. The barriers use this stack's line-up, HSE06 edges for the channel, and dielectric-dependent PBE0 edges for the vibrating glass. The channel is two mirrored halves, whose backs are capped with hydrogen and face each other across a gap.", "check_against_measurements": {"summary": "Barriers for holes were compared with 18 photoemission values from three groups, mostly of simple oxides on GaN. A change of insulator within one group's values was 0.63 eV off, against 1.03 eV for predicting no change, but among the metal oxides alone it was hardly better than predicting no change. Barriers for electrons failed the same check (1.6 eV off, no better than no change), and oxynitrides, the interface's own dipole and the other properties are unchecked.", "properties": {"barrier for holes": {"bar": "missed, with an error in a change of 0.63 eV, where 0.5 was allowed and predicting no change gives 1.03", "least_change_taken_as_resolved": "0.65 eV"}}, "failed": {"barrier for electrons": "an error in a change of 1.63 eV, against a bar of 0.50 and 1.60 for predicting no change"}}, "known_limit": "Against 12 measured cases on GaN and SiC, ten of this method's conduction edges were within about 0.8 eV, as often high as low. MgO's was about 3 eV too low, and that of an oxide of Al and Ti 1.5 eV too high. So a change in the barrier for electrons between insulators was no better than predicting none.", "caveats": ["By our own rule, a cell is partly crystallised if its cations' strongest Bragg peak is over half a perfect crystal's. Glassy ones have 0.15 to 0.4 of it, and some lie between.", "The hybrid's gaps of these glasses can miss those of real films by about 2 eV either way. Silica's is 9.9 eV against a measured 8.9 (Afanas'ev and Stesmans, 2000), and MgO's barriers on GaN are 2.3 eV for holes and 0.1 for electrons, against a measured 1.2 and 2.8 (Supardan and colleagues, 2019)."], "quench_ps": 13.8, "partly_crystallised": false, "strongest_bragg_peak_of_the_cations": 0.22, "barriers_ev": {"electrons": 0.503, "holes": 0.248}, "r2scan_gap_at_one_k_point_ev": 1.96, "largest_force_left_ev_angstrom": 0.119, "structure_from_learned_potential": {"lattice_angstrom": [[9.567, 5.524, 0.0], [-9.567, 5.524, 0.0], [0.0, 0.0, 46.852]], "sites_fractional": [["Ga", 0.9958, 0.497, 0.5996], ["Ga", 0.1702, 0.8342, 0.598], ["Ga", 0.0087, 0.0032, 0.5999], ["Ga", 0.1639, 0.334, 0.6018], ["Ga", 0.3327, 0.6655, 0.5945], ["Ga", 0.3374, 0.1711, 0.5976], ["Ga", 0.4978, 0.5011, 0.5988], ["Ga", 0.6652, 0.8307, 0.5999], ["Ga", 0.4991, 0.0009, 0.5988], ["Ga", 0.6708, 0.338, 0.5959], ["Ga", 0.8346, 0.6693, 0.5975], ["Ga", 0.8341, 0.1637, 0.6011], ["N", 0.163, 0.6643, 0.5854], ["N", 0.336, 0.0031, 0.5848], ["N", 0.1701, 0.1712, 0.5857], ["N", 0.3299, 0.4949, 0.5843], ["N", 0.5022, 0.8366, 0.5847], ["N", 0.5031, 0.337, 0.5844], ["N", 0.6656, 0.6672, 0.5854], ["N", 0.8368, 0.9974, 0.5871], ["N", 0.6688, 0.1678, 0.5864], ["N", 0.8349, 0.5027, 0.5836], ["N", 0.0036, 0.8357, 0.5853], ["N", 0.9961, 0.3307, 0.5862], ["Ga", 0.1651, 0.6659, 0.5432], ["Ga", 0.334, 0.0006, 0.5431], ["Ga", 0.1669, 0.1679, 0.5439], ["Ga", 0.3323, 0.4975, 0.5431], ["Ga", 0.5013, 0.8344, 0.543], ["Ga", 0.5002, 0.3341, 0.5429], ["Ga", 0.6662, 0.6667, 0.5435], ["Ga", 0.8341, 0.9997, 0.5444], ["Ga", 0.6676, 0.1666, 0.5437], ["Ga", 0.8341, 0.5006, 0.5426], ["Ga", 0.0006, 0.8342, 0.5435], ["Ga", 0.9997, 0.3328, 0.5443], ["N", 0.0, 0.5, 0.5298], ["N", 0.1667, 0.8333, 0.5298], ["N", 0.0, 0.0, 0.5298], ["N", 0.1667, 0.3333, 0.5298], ["N", 0.3333, 0.6667, 0.5298], ["N", 0.3333, 0.1667, 0.5298], ["N", 0.5, 0.5, 0.5298], ["N", 0.6667, 0.8333, 0.5298], ["N", 0.5, 0.0, 0.5298], ["N", 0.6667, 0.3333, 0.5298], ["N", 0.8333, 0.6667, 0.5298], ["N", 0.8333, 0.1667, 0.5298], ["Ga", 0.0, 0.5, 0.488], ["Ga", 0.1667, 0.8333, 0.488], ["Ga", 0.0, 0.0, 0.488], ["Ga", 0.1667, 0.3333, 0.488], ["Ga", 0.3333, 0.6667, 0.488], ["Ga", 0.3333, 0.1667, 0.488], ["Ga", 0.5, 0.5, 0.488], ["Ga", 0.6667, 0.8333, 0.488], ["Ga", 0.5, 0.0, 0.488], ["Ga", 0.6667, 0.3333, 0.488], ["Ga", 0.8333, 0.6667, 0.488], ["Ga", 0.8333, 0.1667, 0.488], ["N", 0.1667, 0.6667, 0.4743], ["N", 0.3333, 1.0, 0.4743], ["N", 0.1667, 0.1667, 0.4743], ["N", 0.3333, 0.5, 0.4743], ["N", 0.5, 0.8333, 0.4743], ["N", 0.5, 0.3333, 0.4743], ["N", 0.6667, 0.6667, 0.4743], ["N", 0.8333, 1.0, 0.4743], ["N", 0.6667, 0.1667, 0.4743], ["N", 0.8333, 0.5, 0.4743], ["N", 0.0, 0.8333, 0.4743], ["N", 1.0, 0.3333, 0.4743], ["Ga", 0.1667, 0.6667, 0.4326], ["Ga", 0.3333, 1.0, 0.4326], ["Ga", 0.1667, 0.1667, 0.4326], ["Ga", 0.3333, 0.5, 0.4326], ["Ga", 0.5, 0.8333, 0.4326], ["Ga", 0.5, 0.3333, 0.4326], ["Ga", 0.6667, 0.6667, 0.4326], ["Ga", 0.8333, 1.0, 0.4326], ["Ga", 0.6667, 0.1667, 0.4326], ["Ga", 0.8333, 0.5, 0.4326], ["Ga", 0.0, 0.8333, 0.4326], ["Ga", 1.0, 0.3333, 0.4326], ["N", 0.0, 0.5, 0.4189], ["N", 0.1667, 0.8333, 0.4189], ["N", 0.0, 0.0, 0.4189], ["N", 0.1667, 0.3333, 0.4189], ["N", 0.3333, 0.6667, 0.4189], ["N", 0.3333, 0.1667, 0.4189], ["N", 0.5, 0.5, 0.4189], ["N", 0.6667, 0.8333, 0.4189], ["N", 0.5, 0.0, 0.4189], ["N", 0.6667, 0.3333, 0.4189], ["N", 0.8333, 0.6667, 0.4189], ["N", 0.8333, 0.1667, 0.4189], ["Ga", 0.0, 0.5, 0.3771], ["Ga", 0.1667, 0.8333, 0.3771], ["Ga", 0.0, 0.0, 0.3771], ["Ga", 0.1667, 0.3333, 0.3771], ["Ga", 0.3333, 0.6667, 0.3771], ["Ga", 0.3333, 0.1667, 0.3771], ["Ga", 0.5, 0.5, 0.3771], ["Ga", 0.6667, 0.8333, 0.3771], ["Ga", 0.5, 0.0, 0.3771], ["Ga", 0.6667, 0.3333, 0.3771], ["Ga", 0.8333, 0.6667, 0.3771], ["Ga", 0.8333, 0.1667, 0.3771], ["N", 0.1667, 0.6667, 0.3635], ["N", 0.3333, 1.0, 0.3635], ["N", 0.1667, 0.1667, 0.3635], ["N", 0.3333, 0.5, 0.3635], ["N", 0.5, 0.8333, 0.3635], ["N", 0.5, 0.3333, 0.3635], ["N", 0.6667, 0.6667, 0.3635], ["N", 0.8333, 1.0, 0.3635], ["N", 0.6667, 0.1667, 0.3635], ["N", 0.8333, 0.5, 0.3635], ["N", 0.0, 0.8333, 0.3635], ["N", 1.0, 0.3333, 0.3635], ["H", 0.3333, 1.0, 0.3417], ["H", 0.1667, 0.1667, 0.3417], ["H", 0.3333, 0.5, 0.3417], ["H", 0.5, 0.8333, 0.3417], ["H", 0.6667, 0.6667, 0.3417], ["H", 0.6667, 0.1667, 0.3417], ["H", 0.8333, 0.5, 0.3417], ["H", 0.0, 0.8333, 0.3417], ["H", 1.0, 0.3333, 0.3417], ["Ga", 0.9961, 0.5059, 0.9974], ["Ga", 0.1622, 0.8315, 0.0065], ["Ga", 0.0037, 0.9993, 0.9995], ["Ga", 0.1669, 0.3402, 0.9997], ["Ga", 0.3326, 0.6649, 0.0023], ["Ga", 0.3327, 0.1746, 0.9976], ["Ga", 0.5022, 0.5048, 0.0027], ["Ga", 0.6678, 0.8355, 0.0026], ["Ga", 0.4941, 0.0018, 0.0012], ["Ga", 0.665, 0.3307, 0.9996], ["Ga", 0.824, 0.6626, 0.9974], ["Ga", 0.8329, 0.1668, 0.0015], ["N", 0.1641, 0.6667, 0.0151], ["N", 0.3256, 0.004, 0.0138], ["N", 0.1646, 0.1698, 0.013], ["N", 0.3325, 0.4997, 0.0158], ["N", 0.4985, 0.8369, 0.0138], ["N", 0.5, 0.3324, 0.0134], ["N", 0.6684, 0.6685, 0.0157], ["N", 0.8394, 0.0027, 0.0137], ["N", 0.6639, 0.1646, 0.0144], ["N", 0.829, 0.5005, 0.0127], ["N", 0.9919, 0.8271, 0.0131], ["N", 0.9991, 0.3395, 0.0123], ["Ga", 0.1658, 0.665, 0.0564], ["Ga", 0.3334, 0.0022, 0.056], ["Ga", 0.1669, 0.1675, 0.0548], ["Ga", 0.3331, 0.4993, 0.0563], ["Ga", 0.4998, 0.8338, 0.0557], ["Ga", 0.5002, 0.3328, 0.0552], ["Ga", 0.6674, 0.6663, 0.0563], ["Ga", 0.8348, 0.0007, 0.0556], ["Ga", 0.6667, 0.1671, 0.0557], ["Ga", 0.833, 0.5005, 0.0545], ["Ga", 0.9966, 0.8319, 0.0557], ["Ga", 0.0008, 0.3351, 0.0547], ["N", 0.0, 0.5, 0.0691], ["N", 0.1667, 0.8333, 0.0691], ["N", 0.0, 0.0, 0.0691], ["N", 0.1667, 0.3333, 0.0691], ["N", 0.3333, 0.6667, 0.0691], ["N", 0.3333, 0.1667, 0.0691], ["N", 0.5, 0.5, 0.0691], ["N", 0.6667, 0.8333, 0.0691], ["N", 0.5, 0.0, 0.0691], ["N", 0.6667, 0.3333, 0.0691], ["N", 0.8333, 0.6667, 0.0691], ["N", 0.8333, 0.1667, 0.0691], ["Ga", 0.0, 0.5, 0.1109], ["Ga", 0.1667, 0.8333, 0.1109], ["Ga", 0.0, 0.0, 0.1109], ["Ga", 0.1667, 0.3333, 0.1109], ["Ga", 0.3333, 0.6667, 0.1109], ["Ga", 0.3333, 0.1667, 0.1109], ["Ga", 0.5, 0.5, 0.1109], ["Ga", 0.6667, 0.8333, 0.1109], ["Ga", 0.5, 0.0, 0.1109], ["Ga", 0.6667, 0.3333, 0.1109], ["Ga", 0.8333, 0.6667, 0.1109], ["Ga", 0.8333, 0.1667, 0.1109], ["N", 0.1667, 0.6667, 0.1245], ["N", 0.3333, 1.0, 0.1245], ["N", 0.1667, 0.1667, 0.1245], ["N", 0.3333, 0.5, 0.1245], ["N", 0.5, 0.8333, 0.1245], ["N", 0.5, 0.3333, 0.1245], ["N", 0.6667, 0.6667, 0.1245], ["N", 0.8333, 1.0, 0.1245], ["N", 0.6667, 0.1667, 0.1245], ["N", 0.8333, 0.5, 0.1245], ["N", 0.0, 0.8333, 0.1245], ["N", 1.0, 0.3333, 0.1245], ["Ga", 0.1667, 0.6667, 0.1663], ["Ga", 0.3333, 1.0, 0.1663], ["Ga", 0.1667, 0.1667, 0.1663], ["Ga", 0.3333, 0.5, 0.1663], ["Ga", 0.5, 0.8333, 0.1663], ["Ga", 0.5, 0.3333, 0.1663], ["Ga", 0.6667, 0.6667, 0.1663], ["Ga", 0.8333, 1.0, 0.1663], ["Ga", 0.6667, 0.1667, 0.1663], ["Ga", 0.8333, 0.5, 0.1663], ["Ga", 0.0, 0.8333, 0.1663], ["Ga", 1.0, 0.3333, 0.1663], ["N", 0.0, 0.5, 0.18], ["N", 0.1667, 0.8333, 0.18], ["N", 0.0, 0.0, 0.18], ["N", 0.1667, 0.3333, 0.18], ["N", 0.3333, 0.6667, 0.18], ["N", 0.3333, 0.1667, 0.18], ["N", 0.5, 0.5, 0.18], ["N", 0.6667, 0.8333, 0.18], ["N", 0.5, 0.0, 0.18], ["N", 0.6667, 0.3333, 0.18], ["N", 0.8333, 0.6667, 0.18], ["N", 0.8333, 0.1667, 0.18], ["Ga", 0.0, 0.5, 0.2217], ["Ga", 0.1667, 0.8333, 0.2217], ["Ga", 0.0, 0.0, 0.2217], ["Ga", 0.1667, 0.3333, 0.2217], ["Ga", 0.3333, 0.6667, 0.2217], ["Ga", 0.3333, 0.1667, 0.2217], ["Ga", 0.5, 0.5, 0.2217], ["Ga", 0.6667, 0.8333, 0.2217], ["Ga", 0.5, 0.0, 0.2217], ["Ga", 0.6667, 0.3333, 0.2217], ["Ga", 0.8333, 0.6667, 0.2217], ["Ga", 0.8333, 0.1667, 0.2217], ["N", 0.1667, 0.6667, 0.2354], ["N", 0.3333, 1.0, 0.2354], ["N", 0.1667, 0.1667, 0.2354], ["N", 0.3333, 0.5, 0.2354], ["N", 0.5, 0.8333, 0.2354], ["N", 0.5, 0.3333, 0.2354], ["N", 0.6667, 0.6667, 0.2354], ["N", 0.8333, 1.0, 0.2354], ["N", 0.6667, 0.1667, 0.2354], ["N", 0.8333, 0.5, 0.2354], ["N", 0.0, 0.8333, 0.2354], ["N", 1.0, 0.3333, 0.2354], ["H", 0.3333, 1.0, 0.2572], ["H", 0.1667, 0.1667, 0.2572], ["H", 0.3333, 0.5, 0.2572], ["H", 0.5, 0.8333, 0.2572], ["H", 0.6667, 0.6667, 0.2572], ["H", 0.6667, 0.1667, 0.2572], ["H", 0.8333, 0.5, 0.2572], ["H", 0.0, 0.8333, 0.2572], ["H", 1.0, 0.3333, 0.2572], ["Si", 0.176, 0.6346, 0.9455], ["N", 0.3085, 0.0766, 0.6983], ["N", 0.4893, 0.4834, 0.6403], ["Si", 0.5288, 0.512, 0.7336], ["Si", 0.0483, 0.7811, 0.8802], ["Nb", 0.506, 0.416, 0.8901], ["O", 0.4655, 0.0417, 0.9641], ["O", 0.5258, 0.3286, 0.6828], ["O", 0.4351, 0.2366, 0.8808], ["N", 0.128, 0.3213, 0.6414], ["Si", 0.023, 0.7828, 0.8121], ["N", 0.7964, 0.2214, 0.7563], ["O", 0.2006, 0.3917, 0.811], ["O", 0.4477, 0.3384, 0.7331], ["O", 0.689, 0.3182, 0.9605], ["N", 0.6512, 0.7643, 0.8128], ["O", 0.1404, 0.3744, 0.8688], ["Si", 0.3875, 0.2543, 0.7031], ["O", 0.8374, 0.5376, 0.6839], ["N", 0.3514, 0.6836, 0.794], ["Nb", 0.3537, 0.0213, 0.8697], ["Si", 0.5583, 0.96, 0.8507], ["O", 0.0693, 0.0141, 0.6382], ["Nb", 0.6497, 0.7332, 0.8506], ["N", 0.1924, 0.8377, 0.8015], ["O", 0.2339, 0.5527, 0.7392], ["Nb", 0.5359, 0.7572, 0.7805], ["Nb", 0.1834, 0.077, 0.9332], ["O", 0.544, 0.0697, 0.8724], ["N", 0.4002, 0.898, 0.8335], ["Nb", 0.8651, 0.6775, 0.7114], ["N", 0.0774, 0.0044, 0.7379], ["O", 0.7793, 0.6453, 0.957], ["Nb", 0.162, 0.374, 0.906], ["N", 0.2928, 0.0776, 0.8385], ["Nb", 0.0559, 0.0681, 0.7764], ["O", 0.6551, 0.4664, 0.913], ["O", 0.3363, 0.035, 0.9167], ["O", 0.0003, 0.3623, 0.7047], ["O", 0.2983, 0.64, 0.9649], ["O", 0.8552, 0.0119, 0.7406], ["Si", 0.9954, 0.5143, 0.8072], ["Si", 0.643, 0.6717, 0.9493], ["O", 0.278, 0.8007, 0.7151], ["O", 0.8149, 0.1492, 0.9624], ["O", 0.9966, 0.1127, 0.6912], ["O", 0.5513, 0.1574, 0.8006], ["Nb", 0.9383, 0.0114, 0.8882], ["O", 0.0709, 0.8483, 0.6869], ["N", 0.3522, 0.4133, 0.913], ["O", 0.7005, 0.5758, 0.7344], ["N", 0.8271, 0.3236, 0.9149], ["O", 0.1678, 0.5422, 0.9172], ["Nb", 0.723, 0.1555, 0.7968], ["Nb", 0.9938, 0.3529, 0.7444], ["O", 0.064, 0.9766, 0.9623], ["Nb", 0.185, 0.9791, 0.6606], ["O", 0.2415, 0.8044, 0.9405], ["O", 0.7007, 0.0569, 0.8334], ["N", 0.8984, 0.3462, 0.8199], ["Nb", 0.3695, 0.7, 0.715], ["Nb", 0.7037, 0.1786, 0.9378], ["O", 0.2013, 0.3681, 0.9603], ["O", 0.7805, 0.9876, 0.9086], ["O", 0.004, 0.7804, 0.847], ["Nb", 0.2117, 0.9323, 0.7267], ["O", 0.6324, 0.8103, 0.6401], ["Si", 0.3539, 0.3892, 0.9499], ["N", 0.323, 0.2206, 0.9575], ["Nb", 0.3443, 0.0409, 0.8027], ["Nb", 0.6378, 0.9752, 0.6594], ["O", 0.0483, 0.4954, 0.7753], ["Nb", 0.6902, 0.0196, 0.7386], ["Si", 0.9526, 0.9954, 0.715], ["O", 0.6669, 0.049, 0.6985], ["O", 0.8433, 0.8356, 0.7042], ["O", 0.488, 0.7917, 0.6812], ["N", 0.1139, 0.2889, 0.7567], ["O", 0.2336, 0.1343, 0.7893], ["O", 0.3472, 0.647, 0.6329], ["O", 0.8219, 0.8307, 0.8697], ["N", 0.5012, 0.5237, 0.9627], ["N", 0.0079, 0.56, 0.9587], ["N", 0.0848, 0.1616, 0.915], ["Nb", 0.8526, 0.5075, 0.9279], ["O", 0.4965, 0.5808, 0.7063], ["O", 0.2148, 0.8325, 0.8789], ["Si", 0.6118, 0.8634, 0.9072], ["O", 0.3302, 0.0085, 0.7567], ["O", 0.2745, 0.5385, 0.6834], ["O", 0.2753, 0.2936, 0.6906], ["O", 0.1353, 0.6046, 0.8279], ["N", 0.9522, 0.6386, 0.901], ["O", 0.556, 0.5356, 0.8581], ["Si", 0.2713, 0.7507, 0.8158], ["Si", 0.3945, 0.9443, 0.9356], ["N", 0.5672, 0.8326, 0.8709], ["N", 0.9502, 0.1377, 0.7997], ["O", 0.7938, 0.1073, 0.6397], ["O", 0.6078, 0.7142, 0.917], ["O", 0.9269, 0.6151, 0.8039], ["N", 0.6337, 0.9729, 0.7801], ["O", 0.671, 0.3782, 0.6377], ["O", 0.9455, 0.4786, 0.6377], ["O", 0.8422, 0.6567, 0.6363], ["O", 0.3817, 0.1932, 0.6374], ["Nb", 0.1235, 0.3173, 0.6792], ["O", 0.9683, 0.1217, 0.8582], ["Si", 0.8336, 0.5184, 0.6493], ["Si", 0.5103, 0.345, 0.6491], ["Nb", 0.4436, 0.6159, 0.6597], ["N", 0.5349, 0.8156, 0.7383], ["O", 0.6821, 0.8168, 0.965], ["O", 0.0583, 0.9236, 0.8971], ["O", 0.2156, 0.866, 0.637], ["Nb", 0.2673, 0.4753, 0.7739], ["N", 0.4647, 0.5489, 0.7651], ["Nb", 0.0212, 0.2717, 0.8279], ["N", 0.5405, 0.9481, 0.9238], ["O", 0.0073, 0.7227, 0.7351], ["O", 0.5114, 0.9995, 0.6392], ["O", 0.98, 0.8888, 0.7967]]}, "structure_after_r2scan": {"lattice_angstrom": [[9.567, 5.524, 0.0], [-9.567, 5.524, 0.0], [0.0, 0.0, 46.852]], "sites_fractional": [["Ga", 0.9969, 0.4968, 0.5993], ["Ga", 0.1711, 0.8343, 0.5984], ["Ga", 0.0094, 0.0022, 0.5999], ["Ga", 0.1646, 0.333, 0.6018], ["Ga", 0.3345, 0.6645, 0.5953], ["Ga", 0.3387, 0.1705, 0.5978], ["Ga", 0.4991, 0.5003, 0.5992], ["Ga", 0.667, 0.831, 0.5998], ["Ga", 0.4998, 1.0, 0.599], ["Ga", 0.6715, 0.3376, 0.5959], ["Ga", 0.8352, 0.6685, 0.5973], ["Ga", 0.8347, 0.1632, 0.601], ["N", 0.1652, 0.6645, 0.5856], ["N", 0.3369, 0.0025, 0.5847], ["N", 0.1712, 0.1705, 0.5856], ["N", 0.331, 0.4942, 0.5844], ["N", 0.5029, 0.8358, 0.5847], ["N", 0.5043, 0.3366, 0.5841], ["N", 0.6664, 0.6669, 0.5852], ["N", 0.8381, 0.9976, 0.5868], ["N", 0.6692, 0.1673, 0.5862], ["N", 0.8355, 0.502, 0.5833], ["N", 0.0045, 0.8347, 0.5851], ["N", 0.9971, 0.3303, 0.586], ["Ga", 0.1655, 0.666, 0.5435], ["Ga", 0.3342, 0.0006, 0.5433], ["Ga", 0.1672, 0.1679, 0.544], ["Ga", 0.3325, 0.4975, 0.5434], ["Ga", 0.5012, 0.8343, 0.5433], ["Ga", 0.5003, 0.3342, 0.543], ["Ga", 0.6662, 0.6667, 0.5436], ["Ga", 0.8343, 0.9996, 0.5444], ["Ga", 0.6674, 0.1664, 0.5439], ["Ga", 0.8341, 0.5006, 0.5426], ["Ga", 0.0008, 0.8341, 0.5436], ["Ga", 0.9997, 0.3327, 0.5443], ["N", 0.0, 0.5, 0.5298], ["N", 0.1667, 0.8333, 0.5298], ["N", 0.0, 0.0, 0.5298], ["N", 0.1667, 0.3333, 0.5298], ["N", 0.3333, 0.6667, 0.5298], ["N", 0.3333, 0.1667, 0.5298], ["N", 0.5, 0.5, 0.5298], ["N", 0.6667, 0.8333, 0.5298], ["N", 0.5, 0.0, 0.5298], ["N", 0.6667, 0.3333, 0.5298], ["N", 0.8333, 0.6667, 0.5298], ["N", 0.8333, 0.1667, 0.5298], ["Ga", 0.0, 0.5, 0.488], ["Ga", 0.1667, 0.8333, 0.488], ["Ga", 0.0, 0.0, 0.488], ["Ga", 0.1667, 0.3333, 0.488], ["Ga", 0.3333, 0.6667, 0.488], ["Ga", 0.3333, 0.1667, 0.488], ["Ga", 0.5, 0.5, 0.488], ["Ga", 0.6667, 0.8333, 0.488], ["Ga", 0.5, 0.0, 0.488], ["Ga", 0.6667, 0.3333, 0.488], ["Ga", 0.8333, 0.6667, 0.488], ["Ga", 0.8333, 0.1667, 0.488], ["N", 0.1667, 0.6667, 0.4743], ["N", 0.3333, 1.0, 0.4743], ["N", 0.1667, 0.1667, 0.4743], ["N", 0.3333, 0.5, 0.4743], ["N", 0.5, 0.8333, 0.4743], ["N", 0.5, 0.3333, 0.4743], ["N", 0.6667, 0.6667, 0.4743], ["N", 0.8333, 1.0, 0.4743], ["N", 0.6667, 0.1667, 0.4743], ["N", 0.8333, 0.5, 0.4743], ["N", 0.0, 0.8333, 0.4743], ["N", 1.0, 0.3333, 0.4743], ["Ga", 0.1667, 0.6667, 0.4326], ["Ga", 0.3333, 1.0, 0.4326], ["Ga", 0.1667, 0.1667, 0.4326], ["Ga", 0.3333, 0.5, 0.4326], ["Ga", 0.5, 0.8333, 0.4326], ["Ga", 0.5, 0.3333, 0.4326], ["Ga", 0.6667, 0.6667, 0.4326], ["Ga", 0.8333, 1.0, 0.4326], ["Ga", 0.6667, 0.1667, 0.4326], ["Ga", 0.8333, 0.5, 0.4326], ["Ga", 0.0, 0.8333, 0.4326], ["Ga", 1.0, 0.3333, 0.4326], ["N", 0.0, 0.5, 0.4189], ["N", 0.1667, 0.8333, 0.4189], ["N", 0.0, 0.0, 0.4189], ["N", 0.1667, 0.3333, 0.4189], ["N", 0.3333, 0.6667, 0.4189], ["N", 0.3333, 0.1667, 0.4189], ["N", 0.5, 0.5, 0.4189], ["N", 0.6667, 0.8333, 0.4189], ["N", 0.5, 0.0, 0.4189], ["N", 0.6667, 0.3333, 0.4189], ["N", 0.8333, 0.6667, 0.4189], ["N", 0.8333, 0.1667, 0.4189], ["Ga", 0.0, 0.5, 0.3771], ["Ga", 0.1667, 0.8333, 0.3771], ["Ga", 0.0, 0.0, 0.3771], ["Ga", 0.1667, 0.3333, 0.3771], ["Ga", 0.3333, 0.6667, 0.3771], ["Ga", 0.3333, 0.1667, 0.3771], ["Ga", 0.5, 0.5, 0.3771], ["Ga", 0.6667, 0.8333, 0.3771], ["Ga", 0.5, 0.0, 0.3771], ["Ga", 0.6667, 0.3333, 0.3771], ["Ga", 0.8333, 0.6667, 0.3771], ["Ga", 0.8333, 0.1667, 0.3771], ["N", 0.1667, 0.6667, 0.3635], ["N", 0.3333, 1.0, 0.3635], ["N", 0.1667, 0.1667, 0.3635], ["N", 0.3333, 0.5, 0.3635], ["N", 0.5, 0.8333, 0.3635], ["N", 0.5, 0.3333, 0.3635], ["N", 0.6667, 0.6667, 0.3635], ["N", 0.8333, 1.0, 0.3635], ["N", 0.6667, 0.1667, 0.3635], ["N", 0.8333, 0.5, 0.3635], ["N", 0.0, 0.8333, 0.3635], ["N", 1.0, 0.3333, 0.3635], ["H", 0.3333, 1.0, 0.3417], ["H", 0.1667, 0.1667, 0.3417], ["H", 0.3333, 0.5, 0.3417], ["H", 0.5, 0.8333, 0.3417], ["H", 0.6667, 0.6667, 0.3417], ["H", 0.6667, 0.1667, 0.3417], ["H", 0.8333, 0.5, 0.3417], ["H", 0.0, 0.8333, 0.3417], ["H", 1.0, 0.3333, 0.3417], ["Ga", 0.9966, 0.5055, 0.997], ["Ga", 0.1622, 0.8311, 0.0054], ["Ga", 0.0047, 0.9983, 0.9993], ["Ga", 0.1674, 0.3393, 0.999], ["Ga", 0.3326, 0.6643, 0.0019], ["Ga", 0.3332, 0.1745, 0.9972], ["Ga", 0.5024, 0.5042, 0.0021], ["Ga", 0.6681, 0.8345, 0.0019], ["Ga", 0.495, 0.0019, 0.0009], ["Ga", 0.6656, 0.3303, 0.9992], ["Ga", 0.8244, 0.6617, 0.9971], ["Ga", 0.8332, 0.1656, 0.001], ["N", 0.1647, 0.6667, 0.0148], ["N", 0.3265, 0.0035, 0.0134], ["N", 0.1651, 0.1695, 0.0129], ["N", 0.3327, 0.499, 0.0154], ["N", 0.4992, 0.8364, 0.0135], ["N", 0.5007, 0.3322, 0.0133], ["N", 0.6686, 0.6678, 0.0154], ["N", 0.8394, 0.0015, 0.0134], ["N", 0.6649, 0.1644, 0.0142], ["N", 0.8295, 0.5, 0.0126], ["N", 0.9921, 0.8261, 0.0131], ["N", 0.9996, 0.3383, 0.012], ["Ga", 0.1659, 0.6652, 0.0561], ["Ga", 0.3332, 0.002, 0.0557], ["Ga", 0.1669, 0.1676, 0.0546], ["Ga", 0.3331, 0.4992, 0.056], ["Ga", 0.4999, 0.8338, 0.0554], ["Ga", 0.5003, 0.3328, 0.0549], ["Ga", 0.6674, 0.6663, 0.056], ["Ga", 0.8348, 0.0005, 0.0553], ["Ga", 0.6668, 0.1671, 0.0555], ["Ga", 0.8329, 0.5004, 0.0544], ["Ga", 0.9967, 0.8316, 0.0555], ["Ga", 0.0008, 0.3349, 0.0544], ["N", 0.0, 0.5, 0.0691], ["N", 0.1667, 0.8333, 0.0691], ["N", 0.0, 0.0, 0.0691], ["N", 0.1667, 0.3333, 0.0691], ["N", 0.3333, 0.6667, 0.0691], ["N", 0.3333, 0.1667, 0.0691], ["N", 0.5, 0.5, 0.0691], ["N", 0.6667, 0.8333, 0.0691], ["N", 0.5, 0.0, 0.0691], ["N", 0.6667, 0.3333, 0.0691], ["N", 0.8333, 0.6667, 0.0691], ["N", 0.8333, 0.1667, 0.0691], ["Ga", 0.0, 0.5, 0.1109], ["Ga", 0.1667, 0.8333, 0.1109], ["Ga", 0.0, 0.0, 0.1109], ["Ga", 0.1667, 0.3333, 0.1109], ["Ga", 0.3333, 0.6667, 0.1109], ["Ga", 0.3333, 0.1667, 0.1109], ["Ga", 0.5, 0.5, 0.1109], ["Ga", 0.6667, 0.8333, 0.1109], ["Ga", 0.5, 0.0, 0.1109], ["Ga", 0.6667, 0.3333, 0.1109], ["Ga", 0.8333, 0.6667, 0.1109], ["Ga", 0.8333, 0.1667, 0.1109], ["N", 0.1667, 0.6667, 0.1245], ["N", 0.3333, 1.0, 0.1245], ["N", 0.1667, 0.1667, 0.1245], ["N", 0.3333, 0.5, 0.1245], ["N", 0.5, 0.8333, 0.1245], ["N", 0.5, 0.3333, 0.1245], ["N", 0.6667, 0.6667, 0.1245], ["N", 0.8333, 1.0, 0.1245], ["N", 0.6667, 0.1667, 0.1245], ["N", 0.8333, 0.5, 0.1245], ["N", 0.0, 0.8333, 0.1245], ["N", 1.0, 0.3333, 0.1245], ["Ga", 0.1667, 0.6667, 0.1663], ["Ga", 0.3333, 1.0, 0.1663], ["Ga", 0.1667, 0.1667, 0.1663], ["Ga", 0.3333, 0.5, 0.1663], ["Ga", 0.5, 0.8333, 0.1663], ["Ga", 0.5, 0.3333, 0.1663], ["Ga", 0.6667, 0.6667, 0.1663], ["Ga", 0.8333, 1.0, 0.1663], ["Ga", 0.6667, 0.1667, 0.1663], ["Ga", 0.8333, 0.5, 0.1663], ["Ga", 0.0, 0.8333, 0.1663], ["Ga", 1.0, 0.3333, 0.1663], ["N", 0.0, 0.5, 0.18], ["N", 0.1667, 0.8333, 0.18], ["N", 0.0, 0.0, 0.18], ["N", 0.1667, 0.3333, 0.18], ["N", 0.3333, 0.6667, 0.18], ["N", 0.3333, 0.1667, 0.18], ["N", 0.5, 0.5, 0.18], ["N", 0.6667, 0.8333, 0.18], ["N", 0.5, 0.0, 0.18], ["N", 0.6667, 0.3333, 0.18], ["N", 0.8333, 0.6667, 0.18], ["N", 0.8333, 0.1667, 0.18], ["Ga", 0.0, 0.5, 0.2217], ["Ga", 0.1667, 0.8333, 0.2217], ["Ga", 0.0, 0.0, 0.2217], ["Ga", 0.1667, 0.3333, 0.2217], ["Ga", 0.3333, 0.6667, 0.2217], ["Ga", 0.3333, 0.1667, 0.2217], ["Ga", 0.5, 0.5, 0.2217], ["Ga", 0.6667, 0.8333, 0.2217], ["Ga", 0.5, 0.0, 0.2217], ["Ga", 0.6667, 0.3333, 0.2217], ["Ga", 0.8333, 0.6667, 0.2217], ["Ga", 0.8333, 0.1667, 0.2217], ["N", 0.1667, 0.6667, 0.2354], ["N", 0.3333, 1.0, 0.2354], ["N", 0.1667, 0.1667, 0.2354], ["N", 0.3333, 0.5, 0.2354], ["N", 0.5, 0.8333, 0.2354], ["N", 0.5, 0.3333, 0.2354], ["N", 0.6667, 0.6667, 0.2354], ["N", 0.8333, 1.0, 0.2354], ["N", 0.6667, 0.1667, 0.2354], ["N", 0.8333, 0.5, 0.2354], ["N", 0.0, 0.8333, 0.2354], ["N", 1.0, 0.3333, 0.2354], ["H", 0.3333, 1.0, 0.2572], ["H", 0.1667, 0.1667, 0.2572], ["H", 0.3333, 0.5, 0.2572], ["H", 0.5, 0.8333, 0.2572], ["H", 0.6667, 0.6667, 0.2572], ["H", 0.6667, 0.1667, 0.2572], ["H", 0.8333, 0.5, 0.2572], ["H", 0.0, 0.8333, 0.2572], ["H", 1.0, 0.3333, 0.2572], ["Si", 0.1772, 0.6303, 0.9449], ["N", 0.308, 0.0713, 0.6983], ["N", 0.4946, 0.4822, 0.6401], ["Si", 0.5323, 0.5108, 0.733], ["Si", 0.0532, 0.7748, 0.88], ["Nb", 0.5082, 0.413, 0.8897], ["O", 0.4697, 0.0384, 0.9634], ["O", 0.531, 0.3206, 0.6825], ["O", 0.4412, 0.234, 0.8805], ["N", 0.1298, 0.3198, 0.6411], ["Si", 0.0253, 0.7734, 0.8122], ["N", 0.8022, 0.2221, 0.7564], ["O", 0.2052, 0.3814, 0.8104], ["O", 0.4488, 0.3375, 0.7322], ["O", 0.6884, 0.317, 0.9602], ["N", 0.6555, 0.7606, 0.8125], ["O", 0.1442, 0.3674, 0.869], ["Si", 0.3908, 0.2498, 0.7024], ["O", 0.8393, 0.5372, 0.6837], ["N", 0.3554, 0.6817, 0.7937], ["Nb", 0.3594, 0.019, 0.8699], ["Si", 0.5644, 0.9596, 0.8504], ["O", 0.0689, 0.0105, 0.6376], ["Nb", 0.6501, 0.7273, 0.8505], ["N", 0.1946, 0.8302, 0.8017], ["O", 0.232, 0.5445, 0.7381], ["Nb", 0.5416, 0.7579, 0.7804], ["Nb", 0.1846, 0.0707, 0.9331], ["O", 0.5512, 0.0708, 0.8717], ["N", 0.4062, 0.8968, 0.8329], ["Nb", 0.871, 0.678, 0.7114], ["N", 0.0808, 0.999, 0.738], ["O", 0.7816, 0.6451, 0.9567], ["Nb", 0.1632, 0.3681, 0.9062], ["N", 0.2949, 0.0732, 0.8389], ["Nb", 0.0562, 0.0555, 0.777], ["O", 0.6585, 0.4658, 0.9126], ["O", 0.3399, 0.0313, 0.9163], ["O", 0.0002, 0.3523, 0.704], ["O", 0.3007, 0.6379, 0.9644], ["O", 0.8637, 0.0151, 0.7403], ["Si", 0.0027, 0.5082, 0.8077], ["Si", 0.6441, 0.6684, 0.9488], ["O", 0.2825, 0.7986, 0.7146], ["O", 0.8151, 0.146, 0.9619], ["O", 0.0084, 0.107, 0.6905], ["O", 0.5531, 0.1534, 0.8006], ["Nb", 0.9398, 0.0009, 0.8877], ["O", 0.0659, 0.8389, 0.6863], ["N", 0.3538, 0.4086, 0.9125], ["O", 0.7036, 0.5732, 0.7336], ["N", 0.821, 0.3161, 0.9145], ["O", 0.1697, 0.5388, 0.9167], ["Nb", 0.7263, 0.156, 0.7972], ["Nb", 0.0027, 0.3547, 0.7438], ["O", 0.0651, 0.9726, 0.9625], ["Nb", 0.1805, 0.9747, 0.6612], ["O", 0.2428, 0.8012, 0.9403], ["O", 0.7072, 0.0554, 0.8332], ["N", 0.9033, 0.3388, 0.8192], ["Nb", 0.3759, 0.6996, 0.716], ["Nb", 0.7, 0.1735, 0.938], ["O", 0.2028, 0.3649, 0.9597], ["O", 0.784, 0.9833, 0.9079], ["O", 0.0075, 0.7737, 0.8469], ["Nb", 0.2151, 0.9266, 0.7274], ["O", 0.6414, 0.8144, 0.6396], ["Si", 0.3552, 0.3852, 0.9492], ["N", 0.3255, 0.2174, 0.957], ["Nb", 0.3464, 0.0337, 0.8034], ["Nb", 0.6409, 0.9725, 0.6593], ["O", 0.0645, 0.4955, 0.7763], ["Nb", 0.7003, 0.0268, 0.7388], ["Si", 0.958, 0.9935, 0.7152], ["O", 0.6737, 0.0429, 0.6984], ["O", 0.8454, 0.8335, 0.7045], ["O", 0.4895, 0.7871, 0.681], ["N", 0.1192, 0.2888, 0.7557], ["O", 0.2337, 0.1259, 0.7897], ["O", 0.3528, 0.6427, 0.6331], ["O", 0.8247, 0.8225, 0.8688], ["N", 0.5027, 0.5202, 0.9621], ["N", 0.0098, 0.557, 0.9583], ["N", 0.0915, 0.1549, 0.9138], ["Nb", 0.853, 0.5021, 0.9274], ["O", 0.502, 0.5791, 0.7051], ["O", 0.2198, 0.8273, 0.8781], ["Si", 0.6156, 0.8604, 0.9066], ["O", 0.3324, 0.0031, 0.7572], ["O", 0.2744, 0.531, 0.6833], ["O", 0.2852, 0.2922, 0.6876], ["O", 0.1415, 0.5997, 0.8286], ["N", 0.9558, 0.6303, 0.9004], ["O", 0.5535, 0.5288, 0.8573], ["Si", 0.2758, 0.7466, 0.8161], ["Si", 0.3964, 0.9392, 0.9351], ["N", 0.5711, 0.831, 0.8703], ["N", 0.9533, 0.129, 0.7996], ["O", 0.7939, 0.1075, 0.6391], ["O", 0.6112, 0.7105, 0.9163], ["O", 0.9314, 0.6059, 0.8039], ["N", 0.6417, 0.9726, 0.7797], ["O", 0.6745, 0.3782, 0.6373], ["O", 0.9482, 0.4808, 0.6372], ["O", 0.8429, 0.6556, 0.6359], ["O", 0.3868, 0.1928, 0.6367], ["Nb", 0.1282, 0.3143, 0.679], ["O", 0.9724, 0.112, 0.8577], ["Si", 0.8355, 0.5183, 0.6492], ["Si", 0.5131, 0.3431, 0.6493], ["Nb", 0.4431, 0.6089, 0.6611], ["N", 0.5387, 0.8181, 0.7382], ["O", 0.6796, 0.8131, 0.9643], ["O", 0.0604, 0.9151, 0.8968], ["O", 0.2163, 0.8668, 0.6369], ["Nb", 0.2703, 0.4767, 0.7743], ["N", 0.4684, 0.5528, 0.7635], ["Nb", 0.0259, 0.2625, 0.8276], ["N", 0.5415, 0.9436, 0.9229], ["O", 0.0138, 0.7207, 0.7351], ["O", 0.5124, 0.994, 0.6389], ["O", 0.979, 0.8755, 0.7963]]}, "definitions": "The barrier for holes is the channel's valence edge less the insulator's, and that for electrons is the insulator's conduction edge less the channel's. By our own rule, the glass's valence edge passes over one filled level for every 20 anions, which in oxides usually puts it 0.2 to 0.7 eV under the highest, and with nitrogen can put it further. Its conduction edge passes over up to as many empty levels that are spread over fewer than ten atoms.", "run_times": ["r²SCAN and HSE06 on the channel's crystal (4 atoms): 11 s on 16 vCPUs (Intel Xeon).", "melt, quench and vibrations of the glass with PET-MAD, 6 runs (105 atoms): 771 to 2,926 s each on 4 vCPUs (AMD EPYC, Intel Xeon).", "r²SCAN relaxation of the glass in the DFT code, 6 runs (105 atoms): 146 to 592 s each on 16 vCPUs (AMD EPYC, Intel Xeon).", "levels of the glass in the DFT code, once with HSE06 and twice with dielectric-dependent PBE0, 6 runs (105 atoms): 245 to 560 s each on 16 vCPUs (AMD EPYC, Intel Xeon).", "melt and quench of the insulator on the channel with PET-MAD, 10 runs (290 atoms): 777 to 7,486 s each on 16 vCPUs (AMD EPYC, Intel Xeon).", "r²SCAN relaxation of the stack in the DFT code, 10 runs (380 atoms): 376 to 1,000 s each on 16 vCPUs (AMD EPYC, Intel Xeon)."]}